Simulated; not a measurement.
{"film": "amorphous In–Ga–Zn oxide (In:Ga:Zn = 2:3:1)", "defect": "one added H", "method": "Plane-wave PAW DFT in VASP 6.6.1, with the potentials In_d, Ga_d_GW, Zn, O and H, at 450 eV, in a periodic amorphous cell of about 72 metal atoms, made self-consistent at the one k-point (¼, ¼, ¼). Each run begins with a rough one in PBEsol, which in a charged cell gives a BRMIX warning, as it starts from neutral atoms. Every run is a single point at a structure that r²SCAN relaxed in our DFT code, in a cell that a learned potential had quenched. A defect's structure is a minimum from a search about one site. It needn't be the lowest there, nor its charge the stable one. The cell has one defect for about 100 O, and a uniform background cancels any charge. Its O are matched to the perfect film's by the least movement, which also names any vacant site, and a distance from the defect is from the nearest of that site and its H. The O K edge is the absorption of X-rays by one O's 1s electron, in the dipole approximation, as the mean of three polarisations. The cell is made self-consistent, without spin, with a whole 1s electron or half of one taken from that O and from the cell, in the meta-GGA r²SCAN or LAK. With that density held, the empty levels are found at four special k-points. A line's energy is its level, plus the cost in total energy of the whole hole in the same functional, plus one constant for each method, which puts crystalline ZnO's highest peak at 537.6 eV, the median of seven published spectra, which span 1.1 eV. Lines are Gaussians, 1 eV wide at half height, and there are no vibrations or excitations of a second electron. Everything is for 528 to 548 eV. The edge is where the cross-section first reaches 0.25 Mb, the mean energy is weighted by it, and a peak is a maximum that stands out by 3% of the highest. An initial-state shift is the depth of r²SCAN's 1s level with no hole, less the mean in the perfect cell. For that, the levels of the half of the atoms that lie furthest from the defect are aligned with the perfect cell's. The O is the hydroxyl's, or at a vacancy the one within 4 Å whose level the vacancy changes most, up or down. It's compared with the O at the same site of the perfect film. A film's spectrum would be the mean over all its O. The initial-state shifts aren't corrected for the charged defect's periodic images or background. In, Ga and Zn count as bonded to O within 2.65, 2.35 and 2.5 Å, and to H within 2.45, 2.2 and 2.25, and H to O within 1.3.", "film's_making": "The film is modelled by 8 cubic, periodic and stoichiometric cells of 174 atoms, with no surface and no hydrogen of their own. A learned potential cooled each from a melt, at 10 K/ps from 1,900 to 700 K, at no pressure. r²SCAN relaxed the cells to zero pressure, though a cube keeps a shear stress of about 1 GPa, and aged them: it put a vacancy (neutral, and +2) or a proton at each O, or a hydride beside each metal atom, relaxed, undid that and relaxed again, and kept any form that was over 0.04 eV lower with no O–O or metal–metal bond. A wider search can still find lower ones. A sputtered or ALD film isn't made so, and its structure may differ.", "known_errors": "At three sites in r²SCAN with a whole hole, a 3×3×3 mesh in place of the four k-points changed the cross-section by 1% on average, and moved the edge and peaks by at most 0.1 eV, though a faint peak can come or go. No larger cell was tried, and no second code has repeated a spectrum.", "lab_check": "Six measured peaks of crystalline β-Ga₂O₃, In₂O₃ and Mg(OH)₂ were compared with our nearest ones. On the scale that we had fixed beforehand, from the highest peaks of ZnO and MgO, r²SCAN's with a whole hole were 1.0 eV off on average, or 30% of the peaks' spacing, which misses our bar of 15%. That matched different peaks of MgO, so after seeing the spectra we set the scale here on ZnO alone. On it the miss is 0.5 eV (15%) with a whole hole in either functional, which is no fresh test. Half a hole does as well on the oxides, but gives no separate first peak in the hydroxide. The heights weren't checked, and we found no measured spectrum of a film like these or of a defect.", "series": "O K edges: added H atoms in amorphous In–Ga–Zn oxide (In:Ga:Zn = 2:3:1)", "cell": {"name": "cell 4, site 146", "atoms_with_no_defect": "In24 Ga36 Zn12 O102", "side_Å": 13.04, "film's_density_g/cm³": 5.81}, "charge": "+1", "hydrogen_is": "a hydroxyl", "atoms_within_4_Å_of_the_defect_or_described_below,_by_their_numbers_in_this_cell,_xyz_in_Å": "H 174: 0.00 0.00 0.00; O 78: -0.44 -0.37 -0.79; O 161: 1.36 0.43 1.34; Ga 46: 0.35 0.89 -2.18; Ga 47: -1.25 -2.17 -0.24; O 124: -1.36 -1.39 1.63; O 130: 1.72 1.52 -1.10; In 17: 0.67 -1.32 2.20; O 146: 0.59 -2.74 0.47; Ga 55: -2.53 0.42 -1.27; O 172: -1.34 1.80 -1.83; O 113: -2.58 1.38 0.36; Ga 56: 2.94 0.49 0.26; In 4: -1.09 2.89 0.35; O 142: 2.91 -1.02 -0.97; O 139: -2.99 -1.35 -0.66; In 1: -2.71 0.16 2.03; O 110: 0.75 -0.58 -3.34; Ga 59: 2.22 -2.67 -0.43; O 103: -0.75 -2.91 -1.97; In 12: 1.26 1.81 3.04; O 156: -0.14 3.10 2.16; O 93: -2.12 -0.56 -3.17; Ga 33: -0.66 -1.80 -3.40", "O": "atom 78", "is": "a hydroxyl's O", "neighbours_(and_how_many_O_each_metal_has)": "Ga at 2.03 Å (5 O), Ga at 2.05 Å (6 O), Ga at 2.28 Å (6 O); H at 0.978 Å", "from_the_defect_Å": 0.98, "in_the_perfect_film": "Ga at 1.91 Å (5 O), Ga at 1.92 Å (6 O), Ga at 1.96 Å (6 O)", "moved_from_there_Å": 0.24, "initial-state_shift_in_r²SCAN_eV": 0.64, "of_which_the_change_from_the_perfect_film_eV": 1.55, "absorption_in_the_perfect_film": {"cross-section_in_Mb_at_every_0.5_eV_from_528_eV": {"r²SCAN, whole hole": "0.00 0.00 0.00 0.00 0.00 0.02 0.06 0.11 0.15 0.19 0.28 0.48 0.93 1.24 0.97 0.64 0.52 0.52 0.59 0.72 0.91 1.07 1.14 0.99 0.78 0.72 0.76 0.81 0.79 0.60 0.45 0.38 0.35 0.31 0.29 0.28 0.27 0.26 0.27 0.28 0.29", "r²SCAN, half a hole": "0.00 0.00 0.00 0.01 0.02 0.06 0.10 0.13 0.14 0.17 0.23 0.41 0.77 1.07 1.01 0.75 0.56 0.51 0.54 0.72 0.95 1.14 1.21 1.07 0.99 0.99 0.99 1.10 1.14 0.91 0.66 0.55 0.47 0.40 0.37 0.35 0.35 0.33 0.33 0.34 0.36", "LAK, whole hole": "0.00 0.00 0.00 0.00 0.00 0.02 0.06 0.11 0.14 0.18 0.27 0.46 0.87 1.19 0.97 0.65 0.50 0.51 0.59 0.71 0.88 1.02 1.08 0.96 0.75 0.68 0.70 0.74 0.77 0.63 0.47 0.39 0.35 0.31 0.29 0.28 0.27 0.26 0.26 0.28 0.29"}, "peaks_in_eV_(and_Mb)": {"r²SCAN, whole hole": "534.5 (1.24), 538.9 (1.14), 541.7 (0.82)", "r²SCAN, half a hole": "534.6 (1.09), 538.9 (1.22), 541.8 (1.16)", "LAK, whole hole": "534.5 (1.19), 538.9 (1.08), 541.8 (0.78)"}, "edge_eV": {"r²SCAN, whole hole": 532.88, "r²SCAN, half a hole": 533.08, "LAK, whole hole": 532.92}, "mean_energy_eV": {"r²SCAN, whole hole": 538.99, "r²SCAN, half a hole": 539.48, "LAK, whole hole": 539.02}}, "absorption_with_the_defect": {"cross-section_in_Mb_at_every_0.5_eV_from_528_eV": {"r²SCAN, whole hole": "0.00 0.00 0.00 0.00 0.00 0.00 0.00 0.00 0.01 0.04 0.10 0.17 0.23 0.25 0.36 0.69 1.39 1.78 1.37 0.98 0.79 0.75 0.81 0.96 1.15 1.25 1.22 0.97 0.70 0.58 0.57 0.56 0.47 0.36 0.27 0.23 0.23 0.21 0.20 0.20 0.19", "r²SCAN, half a hole": "0.00 0.00 0.00 0.00 0.00 0.00 0.00 0.01 0.02 0.06 0.10 0.14 0.15 0.18 0.24 0.41 0.78 1.08 1.16 1.02 0.81 0.75 0.82 1.09 1.36 1.50 1.57 1.44 1.19 1.03 0.95 0.89 0.73 0.52 0.38 0.34 0.30 0.27 0.25 0.24 0.24", "LAK, whole hole": "0.00 0.00 0.00 0.00 0.00 0.00 0.00 0.00 0.01 0.04 0.10 0.17 0.22 0.25 0.34 0.64 1.30 1.76 1.43 1.01 0.78 0.72 0.77 0.88 1.08 1.19 1.16 1.00 0.73 0.58 0.54 0.53 0.49 0.40 0.30 0.25 0.23 0.22 0.20 0.20 0.20"}, "peaks_in_eV_(and_Mb)": {"r²SCAN, whole hole": "536.4 (1.79), 540.6 (1.26)", "r²SCAN, half a hole": "536.9 (1.17), 540.9 (1.58)", "LAK, whole hole": "536.5 (1.76), 540.6 (1.19)"}, "edge_eV": {"r²SCAN, whole hole": 534.46, "r²SCAN, half a hole": 535.07, "LAK, whole hole": 534.55}, "mean_energy_eV": {"r²SCAN, whole hole": 539.51, "r²SCAN, half a hole": 540.37, "LAK, whole hole": 539.56}}, "change_from_the_perfect_film_eV": {"edge": {"r²SCAN, whole hole": 1.58, "r²SCAN, half a hole": 1.99, "LAK, whole hole": 1.63}, "mean energy": {"r²SCAN, whole hole": 0.52, "r²SCAN, half a hole": 0.89, "LAK, whole hole": 0.54}}, "run_times": ["r²SCAN ground state, with core levels and field gradients, in VASP, 2 runs (174 to 175 atoms): 546 to 665 s each on 16 vCPUs (AMD EPYC, Intel Xeon).", "r²SCAN single point with a core hole, and its absorption at that density, in VASP, 2 runs (174 to 175 atoms): 2,274 to 2,595 s each on 16 vCPUs (AMD EPYC, Intel Xeon).", "r²SCAN single point with half a core hole, and its absorption at that density, in VASP, 2 runs (174 to 175 atoms): 1,490 to 2,379 s each on 16 vCPUs (AMD EPYC, Intel Xeon).", "LAK single point with a core hole, and its absorption at that density, in VASP, 2 runs (174 to 175 atoms): 1,899 to 2,403 s each on 16 vCPUs (AMD EPYC, Intel Xeon).", "LAK ground state, with core levels and field gradients, in VASP, 2 runs (174 to 175 atoms): 785 to 1,082 s each on 16 vCPUs (AMD EPYC)."]}